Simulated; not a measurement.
{"formula": "LaIrO5", "space_group": "P-1", "property": "magnetic ground state among collinear orders", "method": {"name": "r²SCAN", "program": "The DFT code, and the DFT code for spin–orbit coupling, in r²SCAN's locally collinear form", "known_error": "On oxides and halides that come out as metals without a U in our tests, it told rightly whether a magnet has a net moment or is an antiferromagnet in 25 of 44, and gave moments to 32 of 38 that have no magnetic order."}, "notes": ["The moments are spins alone, and a site's is that within a sphere whose radius is about 0.4 of its atom's shortest bond. That holds only a third to three quarters of a 4d or 5d ion's spin.", "A label such as Ir1 counts that element's sites, in the structure's order.", "The values with spin–orbit coupling rest on a further run, with no atom moved and the spins started along c. All the others leave it out.", "The ground state's two gaps alone don't show whether spin–orbit coupling has inverted the bands.", "Without a U, r²SCAN can turn an insulating oxide or halide with moments into a metal.", "The magnetic orders were compared without spin–orbit coupling, which is strong on Ir, and can change which is lowest.", "r²SCAN can give a metal moments that are too large, or that the real one lacks, and can choose the wrong order."], "caution": "Some of these results are doubtful; see the notes after them.", "values": {"magnetic_order": "antiferromagnetic", "kind_of_order_is_decided_in_this_method": false, "net_moment_μB_per_formula_unit": 0.0, "site_moments_μB": {"Ir1": [0.57, -0.57], "Ir2": [0.59, -0.59], "O1": [0.11, -0.11], "O4": [0.17, -0.17], "O5": [0.15, -0.15], "O2": [0.21, -0.21], "O3": [0.2, -0.2]}, "with_spin_orbit": {"sizes_of_spin_moments_μB": {"Ir": 0.5, "O": {"from": 0.09, "to": 0.2}}}, "without_it_on_the_same_k_points": {"sizes_of_spin_moments_μB": {"Ir": 0.59, "O": {"from": 0.11, "to": 0.21}}}, "list_of_orders_from_another_structure_or_filling": [{"order": "parallel spins", "energy_meV_per_magnetic_atom": 0}, {"order": "spins opposed in none of the Ir–Ir pairs at 3.81 Å, half at 5.70 Å and none at 6.63 Å", "energy_meV_per_magnetic_atom": 8.6}, {"order": "the ground state's order (spins opposed in none of the Ir–Ir pairs at 3.81 Å, half at 5.70 Å and all at 6.63 Å)", "energy_meV_per_magnetic_atom": 11.3}, {"order": "spins opposed in none of the Ir–Ir pairs at 3.81 Å, all at 5.70 Å and none at 6.63 Å", "energy_meV_per_magnetic_atom": 20}, {"order": "spins opposed in all of the Ir–Ir pairs at 3.81 Å, half at 5.70 Å and none at 6.63 Å", "energy_meV_per_magnetic_atom": 40}]}, "structure": {"cell": {"a": 5.613, "b": 5.681, "c": 7.522, "alpha": 69.82, "beta": 70.16, "gamma": 71.7}, "sites": [["La", "2i", 0.4409, 0.5569, 0.2486], ["Ir", "1a", 0, 0, 0], ["Ir", "1b", 0, 0, 0.5], ["O", "2i", 0.0112, 0.8665, 0.2821], ["O", "2i", 0.2054, 0.2192, 0.3364], ["O", "2i", 0.2486, 0.1767, 0.9391], ["O", "2i", 0.2614, 0.7059, 0.9624], ["O", "2i", 0.299, 0.7328, 0.5322]], "relaxed_in": "r²SCAN", "starting_structure": "a calculated one from the Alexandria database"}, "ground_state": {"method": "r²SCAN", "program": "The DFT code, and the DFT code for spin–orbit coupling, in r²SCAN's locally collinear form", "energy_above_hull_meV_per_atom": 147}, "notes_on_the_results": {"notes": ["By their coarse meshes of k-points, the list's energies can be several meV off.", "The runs in the list of orders had another structure, spin state or filling of the orbitals than the ground state, so their energies don't measure the coupling of its spins.", "The crystal's relaxation began in space group C2/c with 14 atoms in the primitive cell, and didn't keep that symmetry.", "The magnetic order is undecided, since the lowest states are too close to rank with confidence. One of them has a net moment of 2.0 μB per formula unit, and the values are for another. Spins are parallel out to 3.76 Å, and opposed in all of the Ir1–Ir2 pairs at 5.60 Å and in all of the Ir1–Ir1 pairs at 5.61 Å. The spins form alternating (100) layers, 5.1 Å apart.", "This is the lowest state found from ten collinear starts. The list's distances and energies, per Ir, are from rougher runs with fewer k-points, on the structure to which parallel spins first relaxed. With the two compared states relaxed and with the full k-points, this state lies 2.4 meV per Ir below parallel spins. The list leaves out further states, from +26 up.", "This order ends lower than in the list, after a relaxation that strains the crystal by up to 2.4% and shifts atoms by up to 0.52 Å.", "Parallel spins gain 43 meV per Ir by a distortion that changes the crystal's symmetry, to which an opposed order led, and the comparison allows for that.", "The run with the coupling has a gap of 0.09 eV, and the ground state has none without it, where one under 0.05 eV counts as none. With the coupling, single spins ended up to 93° from their starting order and axis, so its changes include that.", "With spin–orbit coupling, Ir's spin density can point many ways within each atom, and r²SCAN has no unique form for that. The run with it takes the locally collinear form, which follows the spin's direction at each point. The gap and Ir's spin can depend strongly on that choice, and on the code. The projected form, which is the DFT code's default and takes only the spin along one axis, tends to give narrower gaps, and the multicollinear form wider ones. None is known to be the most accurate.", "The integral of the spin density's size, whatever its direction, is 1.82 μB per formula unit with the coupling and 1.99 without it."]}}